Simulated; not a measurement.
{"formula": "MgIn2Se2S2", "space_group": "R-3m", "property": "Seebeck coefficient against doping and temperature", "of": {"carriers": "electrons"}, "method": {"name": "Boltzmann equation at a constant relaxation time, on HSE06's bands with spin–orbit coupling, as our own script fitted them to its levels and r²SCAN's", "program": "The DFT code and BoltzTraP2 26.3.1", "known_error": "In our only tests with gaps over 1 eV in r²SCAN, on three oxides and TiCoSb, whose gaps reach 2.2 eV, it fell short of all 14 measured coefficients, typically by a third. Our checks add no k-points between the lines that a note describes, so a value can occasionally be off by several times what they show, above all where many bands cross near an edge, as in a supercell."}, "notes": ["Each mass is that of one parabolic band with as many electrons and the same conductivity or Seebeck coefficient.", "The values without an axis are for grains of all orientations side by side.", "While one sign of carrier conducts, the coefficient depends on how the relaxation time changes with energy, and not on its length. The second set of values has scattering in proportion to the density of states, which in doped crystals missed measurements by more, nearly always falling short, and sometimes had the wrong sign.", "The highest power factor is sought among the dopings of 10¹⁷ to 10²¹ per cm³ that give the coefficient the carriers' own sign, and leave the Fermi level within 0.5 eV of the gap.", "Doping only moves the Fermi level in the static crystal's bands, which is crude at 10²¹ per cm³. Phonon drag and polarons are left out, and whether the crystal can be so doped or so heated isn't calculated.", "The remaining notes are on the crystal's structure and ground state.", "The gap in r²SCAN+rVV10 is typically 20 to 30% too narrow, by our tests."], "caution": "Some of these results are doubtful; see the notes after them.", "structure": {"cell": {"a": 3.986, "c": 38.939}, "sites": [["Mg", "3a", 0, 0, 0], ["In", "6c", 0, 0, 0.2397], ["Se", "6c", 0, 0, 0.1259], ["S", "6c", 0, 0, 0.3009]], "relaxed_in": "r²SCAN+rVV10", "starting_structure": "a calculated one, made by putting other elements into a structure from the Materials Project or the Crystallography Open Database and relaxing it with the learned potential PET-OMat"}, "values": {"net_doping_per_cm3": [1e+18, 1e+19, 1e+20, 1e+21], "seebeck_coefficient_microvolt_per_K": {"300 K": [-270, -105, -28, null], "600 K": [-361, -176, -55, null], "900 K": [-416, -226, -81, null]}, "seebeck_coefficient_with_scattering_by_density_of_states_microvolt_per_K": {"300 K": [-224, -69, -5, null], "600 K": [-308, -127, -17, null], "900 K": [-358, -169, -33, null]}, "seebeck_coefficient_by_axis_microvolt_per_K": {"a": {"300 K": [-271, -105, -30, null], "600 K": [-362, -178, -60, null], "900 K": [-420, -230, -87, null]}, "c": {"300 K": [-269, -103, -20, null], "600 K": [-357, -171, -38, null], "900 K": [-407, -215, -57, null]}}, "conductivity_over_relaxation_time_1e18_per_ohm_m_s": {"300 K": [0.16, 1.5, 11, null], "600 K": [0.15, 1.4, 11, null], "900 K": [0.14, 1.3, 11, null]}, "conductivity_over_relaxation_time_by_axis_1e18_per_ohm_m_s": {"a": {"300 K": [0.18, 1.7, 13, null], "600 K": [0.17, 1.6, 13, null], "900 K": [0.16, 1.5, 13, null]}, "c": {"300 K": [0.12, 1.1, 7.5, null], "600 K": [0.11, 1.1, 7.1, null], "900 K": [0.1, 0.96, 6.6, null]}}, "fermi_level_above_the_conduction_band_bottom_eV": {"300 K": [-0.01, 0.09, 0.38, null], "600 K": [-0.08, 0.06, 0.37, null], "900 K": [-0.18, 0.02, 0.35, null]}, "conductivity_mass_in_electron_masses": {"300 K": [0.18, 0.19, 0.25, null], "600 K": [0.19, 0.2, 0.25, null], "900 K": [0.2, 0.21, 0.26, null]}, "seebeck_mass_in_electron_masses": {"300 K": [0.17, 0.18, 0.2, null], "600 K": [0.18, 0.18, 0.2, null], "900 K": [0.18, 0.19, 0.2, null]}, "highest_power_factor_over_relaxation_time_1e10_W_per_m_K2_s": {"300 K": 1.7, "600 K": 4.6, "900 K": 8.2}, "doping_at_that_power_factor_per_cm3": {"300 K": 6e+18, "600 K": 2e+19, "900 K": 3e+19}, "seebeck_coefficient_at_that_power_factor_microvolt_per_K": {"300 K": -135, "600 K": -137, "900 K": -138}, "gap_of_these_bands_eV": 2.08}, "ground_state": {"method": "r²SCAN+rVV10", "program": "dft", "energy_above_hull_meV_per_atom": 9, "magnetic_order": "none"}, "notes_on_the_results": {"notes": ["The bands are r²SCAN's, corrected by a fit to HSE06's own levels at 51 k-points. Near the edges the fit misses a point that is left out of it by about 1 meV, on average.", "The bands have a gap of 2.08 eV, against a gap of 1.61 eV in r²SCAN with spin–orbit coupling.", "The sums count the calculated bands' states within 1.2 eV of the band edges, with BoltzTraP2's limit on the Fermi function's argument (fd._FD_XMAX) set to 60. For the second set, our script finds the mean squared velocity at each energy in bins of 0.005 meV, on up to eight randomly shifted k-meshes.", "BoltzTraP2 interpolated the bands from 1,375 k-points that symmetry leaves distinct, and misses further points near the edges by about 1 meV. The crystal's lattice planes lie up to 13.0 Å apart, so each k-point near a band edge was put on a line of 16 across the zone, at right angles to those planes. As a check, the sums were repeated with lines of half as many, and with a Fourier series that is smoother from one line to the next, each time with other random shifts. That changes the given tables of Seebeck coefficients and conductivities by 1% or less, with a coefficient's size taken as at least 86 μV/K and at most 500.", "A null Seebeck coefficient at one doping is where the Fermi level would lie over 0.5 eV beyond the gap, which wasn't calculated."]}, "run_times": {"this_property": ["r²SCAN single point, 2 runs (7 atoms): 5 s (64 k-points) and 9 s (256 k-points) on 4 vCPUs (AMD EPYC).", "r²SCAN single point with band energies, 3 runs (7 atoms, 64 k-points): from 6 s (bands at 11 k-points) to 7 s (bands at 14 k-points) on 4 vCPUs (AMD EPYC), summing to 20 s.", "r²SCAN+SOC single point with band energies, 3 runs (7 atoms, 64 k-points): from 8 s (bands at 30 k-points) to 19 s (bands at 128 k-points) on 16 vCPUs (AMD EPYC), summing to 39 s.", "r²SCAN+SOC single point with band energies, 2 runs (7 atoms, 64 k-points): 10 s (bands at 5 k-points) and 16 s (bands at 12 k-points) on 4 vCPUs (AMD EPYC).", "Gaussian-process model of a hybrid's correction to the bands, 3 runs: 1 to 2 s each on 4 vCPUs (AMD EPYC), summing to 4 s.", "HSE06+SOC single point with band energies, 2 runs (7 atoms, 25 k-points, light settings): 93 s (bands at 20 k-points) and 1.9 min (bands at 26 k-points) on 16 vCPUs (AMD EPYC).", "r²SCAN+SOC single point with band energies, 7 runs (7 atoms, 64 k-points): from 15 s (bands at 173 k-points) to 28 s (bands at 174 k-points) on 16 vCPUs (Intel Xeon), summing to 2.5 min.", "BoltzTraP2, band interpolation and Boltzmann transport, 3 runs (7 atoms, 11 bands): from 46 s (695 irreducible k-points) to 74 s (1,375 irreducible k-points) on 4 vCPUs (AMD EPYC), summing to 2.8 min.", "Together these used 2.0 vCPU-hours."]}}